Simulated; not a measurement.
{"series": "Liners between two crystals of Rh2Si-terminated RhSi(101)", "what_changes": "the liner, which is one sheet, a film of about 1 nm, or a few such films", "about": "These values are gathered from the members' own records, and the series may have further members that aren't given here. A pair of members is compared in the methods that have both. The methods disagree on it if two put it in opposite orders, each by more than any stated margin, and it's otherwise too close to tell if one is within that margin. Signs are counted likewise. A percentage is null where the mean size is within the margin. Agreement between methods doesn't show that they're right.", "quantities": [{"quantity": "the specific resistance at 300 K, in fΩ m²", "methods_and_checks": ["Landauer transmission at zero bias between perfect leads, by plane-wave DFT, with every method on one structure. The value is 1/G − (1/G₁ + 1/G₂)/2, where G₁ and G₂ are the ballistic conductances of the two leads alone. This method missed its lab check. On sharp joins of 27 pairs of elemental metals, the main method differed from the resistances measured in cold, mostly sputtered multilayers by a factor of 1.8 on average, with 16 too high, and several off by over threefold. A magnet counted by a quarter of the sum of its two spins' resistances. Without the 4 pairs that mix most in those samples the mean factor was 1.6. Where two pairs' measurements differ by over 75%, it ordered them rightly 83% of the time. Through a layer of h-BN it was many orders of magnitude under the one measurement, whose transferred sheet may not have been in clean contact. We found no usable measurement for a conducting liner, a residue or a compound's join."], "members": [{"member": "4 atomic planes of Ru(0001)", "note": "3:12:3 cells of RhSi:Ru:RhSi, with their closest rows 0° apart and strains of up to 2.8%. In r²SCAN, PBEsol and LAK: a crystal's potential in the slab strays from its bulk's by over 0.15 eV somewhere, so the slab may be too short. In r²SCAN, PBEsol and LAK: a crystal has few channels. Other forms, in r²SCAN: 10.8 (0.00 J/m² higher).", "r²SCAN": 11.2, "PBEsol": 11.3, "LAK": 11.7}, {"member": "7 atomic planes of N-terminated TiN(111)", "note": "4:14:4 cells of RhSi:TiN:RhSi, with their closest rows of metal or Si atoms 8° apart and strains of up to 3.8%. The given form has 10 atoms added to each lead's perfect face. That takes diffusion, so a real interface needn't reach it. The lower RhSi is Rh2Si-terminated as cut and when bare, but here its first layer is 3 Si. The upper RhSi is Rh2Si-terminated as cut and when bare, but here its first layer is 3 Si. In r²SCAN, PBEsol and LAK: a crystal's potential in the slab strays from its bulk's by over 0.15 eV somewhere, so the slab may be too short. Other forms, in r²SCAN: 14.4 (0.01 J/m² higher).", "r²SCAN": 16.4, "PBEsol": 15.4, "LAK": 17.2}, {"member": "7 atomic planes of Ta-terminated rock-salt TaN(111)", "note": "4:12:4 cells of RhSi:TaN:RhSi, with their closest rows of metal or Si atoms 11° apart and strains of up to 3.1%. The TaN is buckled or distorted, with its atoms 0.4 Å from its crystal's sites on average, and up to 0.7 Å. In r²SCAN, PBEsol and LAK: a crystal has few channels. These values are for the TaN's ideal Ta face. The lowest form that we found with N moved out from beneath such a face (1 N at the lower face, where each plane has 12 sites) is 0.10 J/m² higher in r²SCAN (2% of that interface's work). Some or all of that N has come only as far as the outer Ta plane itself, so that form's TaN is rebuilt.", "r²SCAN": 21.5, "PBEsol": 18.9, "LAK": 23.3}], "agreement": {"margin": 0.02, "all methods": {"on_each_member's_sign": {"agree": 3, "disagree": 0}, "on_each_pair's_order": {"agree": 3, "disagree": 0}}, "PBEsol against r²SCAN": {"on_each_member's_sign": {"agree": 3, "disagree": 0}, "on_each_pair's_order": {"agree": 3, "disagree": 0}, "mean_difference": -1.17, "mean_absolute_difference_as_percent_of_the_mean_size": 7.5, "mean_absolute_difference_in_changes_between_members_as_percent_of_their_mean_size": 26.2}, "LAK against r²SCAN": {"on_each_member's_sign": {"agree": 3, "disagree": 0}, "on_each_pair's_order": {"agree": 3, "disagree": 0}, "mean_difference": 1.03, "mean_absolute_difference_as_percent_of_the_mean_size": 6.3, "mean_absolute_difference_in_changes_between_members_as_percent_of_their_mean_size": 12.6}}}, {"quantity": "the work of adhesion (the least, where several interfaces were parted), in J/m²", "methods_and_checks": ["Plane-wave DFT, at 0 K, with the other methods as single points. Works of adhesion missed our lab check, on 12 similar pairs, nearly all with Cu. Clean cells at 0 K differed from the measurements, most of which were made hot, by 99% of their size on average (10 too high)."], "members": [{"member": "4 atomic planes of Ru(0001)", "note": "3:12:3 cells of RhSi:Ru:RhSi, with their closest rows 0° apart and strains of up to 2.8%.", "r²SCAN": 3.68, "PBEsol": 4.0, "RPBE": 3.0}, {"member": "7 atomic planes of N-terminated TiN(111)", "note": "4:14:4 cells of RhSi:TiN:RhSi, with their closest rows of metal or Si atoms 8° apart and strains of up to 3.8%. The given form has 10 atoms added to each lead's perfect face. That takes diffusion, so a real interface needn't reach it. The lower RhSi is Rh2Si-terminated as cut and when bare, but here its first layer is 3 Si. The upper RhSi is Rh2Si-terminated as cut and when bare, but here its first layer is 3 Si.", "r²SCAN": 2.33, "PBEsol": 2.71, "RPBE": 1.63}, {"member": "7 atomic planes of Ta-terminated rock-salt TaN(111)", "note": "4:12:4 cells of RhSi:TaN:RhSi, with their closest rows of metal or Si atoms 11° apart and strains of up to 3.1%. The TaN is buckled or distorted, with its atoms 0.4 Å from its crystal's sites on average, and up to 0.7 Å. These values are for the TaN's ideal Ta face. The lowest form that we found with N moved out from beneath such a face (1 N at the lower face, where each plane has 12 sites) is 0.10 J/m² higher in r²SCAN (2% of that interface's work). Some or all of that N has come only as far as the outer Ta plane itself, so that form's TaN is rebuilt.", "r²SCAN": 4.54, "PBEsol": 4.78, "RPBE": 3.87}], "agreement": {"margin": 0.05, "all methods": {"on_each_member's_sign": {"agree": 3, "disagree": 0}, "on_each_pair's_order": {"agree": 3, "disagree": 0}}, "PBEsol against r²SCAN": {"on_each_member's_sign": {"agree": 3, "disagree": 0}, "on_each_pair's_order": {"agree": 3, "disagree": 0}, "mean_difference": 0.313, "mean_absolute_difference_as_percent_of_the_mean_size": 8.9, "mean_absolute_difference_in_changes_between_members_as_percent_of_their_mean_size": 6.3}, "RPBE against r²SCAN": {"on_each_member's_sign": {"agree": 3, "disagree": 0}, "on_each_pair's_order": {"agree": 3, "disagree": 0}, "mean_difference": -0.683, "mean_absolute_difference_as_percent_of_the_mean_size": 19.4, "mean_absolute_difference_in_changes_between_members_as_percent_of_their_mean_size": 1.4}}}]}